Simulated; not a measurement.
{"formula": "Tm3Au3Sb4", "space_group": "I-43d", "property": "lattice thermal conductivity", "of": {"temperature_K": 600}, "method": {"name": "the phonons' Boltzmann equation with three-phonon, four-phonon and isotope scattering, and wave-like tunnelling between branches, on forces from r²SCAN", "program": "Our DFT code, phono3py 4.13 and FourPhonon 1.3, with our own scripts for the force constants", "known_error": "In our test of r²SCAN near 300 K on 44 crystals that are bonded in three dimensions, it lay typically 13% above single crystals' measured values and 50% above polycrystals', and one in ten was off by a factor of 2."}, "notes": ["The crystal is taken as perfectly ordered, and any mixing of its elements on one kind of site, as in a solid solution, would usually lower the conductivity, and greatly if their masses differ widely.", "The conductivity is a mean over directions, for the perfect lattice as it is at 0 K, whether or not that survives to this temperature.", "The force constants were fitted to the forces in 50 randomly displaced supercells, with Born charges found by perturbation theory in our DFT code with r²SCAN.", "The strongest bonds set the cubic forces' share, which says little of a loosely held atom.", "The carriers' medians are weighted by the heat that each mode carries, and that of the free path needn't be the product of the other two. These medians follow whichever modes still carry the heat, so more scattering can raise them.", "Branches are counted from the lowest at each wavevector.", "The phonons' mesh has 343 wavevectors, and a listed mode's share of the heat is that of all its equivalent wavevectors together. The modes nearest Γ also stand for the longer waves that the mesh misses, so their shares, and those of the lowest frequencies, depend on the mesh.", "Tunnelling between branches is in the conductivity, and is left out of the shares of the heat and of the medians.", "The 4f levels of Tm, which scatter phonons and hold heat in a real crystal, are left out.", "Wavevectors q are in the reciprocal axes of the conventional cell.", "Our tests of these vibrations against measurement had no crystal with a partly filled 4f shell in the core.", "The values leave out spin–orbit coupling.", "The remaining notes are on the crystal's structure and ground state.", "Tm is calculated as trivalent, with its 4f electrons held in the core, so their moment and levels are left out. Its PAW file is pslibrary's, regenerated with an added f projector that was set by agreement with VASP.", "Tm's empty 4f level may really lie below the conduction band, and narrow the gap.", "The ground state's values with spin–orbit coupling are our DFT code's without it, plus the changes that VASP finds in r²SCAN, since our DFT code can't add it with our PAW files that hold 4f electrons in the core."], "caution": "The crystal's structure or ground state is in some doubt; see the notes after the results.", "values": {"conductivity_W_per_m_K": 0.63, "isotopically_pure_conductivity_W_per_m_K": 0.63, "conductivity_in_100_nm_grains_W_per_m_K": 0.5, "frequency_below_which_heat_is_carried_in_100_nm_grains_cm-1": {"50%": 27, "90%": 76}, "percent_of_heat_by_the_lowest_three_branches_in_100_nm_grains": 77, "lattice_thermal_diffusivity_mm2_per_s": 0.36, "isochoric_heat_capacity_MJ_per_m3_K": 1.74, "heat_carriers": {"median_free_path_nm": 20, "median_speed_km_per_s": 1.7, "median_lifetime_ps": 11, "percent_of_heat_capacity_that_carries_half_the_heat": 0.26}, "frequency_below_which_heat_is_carried_cm-1": {"50%": 25, "90%": 68}, "percent_of_heat_by_frequency_cm-1": {"0 to 20": 33, "20 to 40": 44, "40 to 60": 10, "60 to 80": 6, "80 to 100": 2, "100 to 120": 2, "over 120": 3}, "percent_of_heat_by_branch": {"1": 32, "2": 26, "3": 25, "4": 1, "5": 1, "6": 1, "7 to 60": 15}, "modes_that_carry_the_most_heat": [{"branch": 1, "at": "q = (1/7, 1/7, 0)", "equivalent_wavevectors": 12, "frequency_cm-1": 13, "speed_km_per_s": 1.8, "lifetime_ps": 50, "percent_of_heat": 18.4}, {"branch": 3, "at": "q = (1/7, 1/7, 0)", "equivalent_wavevectors": 12, "frequency_cm-1": 25, "speed_km_per_s": 3.4, "lifetime_ps": 11, "percent_of_heat": 14.1}, {"branch": 2, "at": "q = (1/7, 1/7, 0)", "equivalent_wavevectors": 12, "frequency_cm-1": 14, "speed_km_per_s": 1.9, "lifetime_ps": 26, "percent_of_heat": 11.0}, {"branch": 3, "at": "q = (2/7, 1/7, 1/7)", "equivalent_wavevectors": 24, "frequency_cm-1": 40, "speed_km_per_s": 2.5, "lifetime_ps": 5.2, "percent_of_heat": 5.4}, {"branch": 2, "at": "q = (2/7, 1/7, 1/7)", "equivalent_wavevectors": 24, "frequency_cm-1": 22, "speed_km_per_s": 1.6, "lifetime_ps": 12, "percent_of_heat": 5.2}, {"branch": 3, "at": "q = (2/7, 0, 0)", "equivalent_wavevectors": 6, "frequency_cm-1": 34, "speed_km_per_s": 3.2, "lifetime_ps": 10, "percent_of_heat": 4.8}, {"branch": 1, "at": "q = (2/7, 1/7, 1/7)", "equivalent_wavevectors": 24, "frequency_cm-1": 22, "speed_km_per_s": 1.6, "lifetime_ps": 9.6, "percent_of_heat": 3.9}, {"branch": 2, "at": "q = (3/7, 2/7, 1/7)", "equivalent_wavevectors": 48, "frequency_cm-1": 32, "speed_km_per_s": 1.3, "lifetime_ps": 4.9, "percent_of_heat": 2.2}], "heat_capacity_weighted_anharmonic_linewidth_percent_of_frequency": 3.9, "cubic_forces_at_classical_thermal_displacements_percent_of_harmonic": 28, "four_phonon_percent_of_heat_carrying_phonons_scattering": 10, "tunnelling_percent_of_conductivity": 21}, "structure": {"cell": {"a": 9.811}, "sites": [["Tm", "12a", 0.375, 0, 0.25], ["Au", "12b", 0.875, 0, 0.25], ["Sb", "16c", 0.0885, 0.0885, 0.0885]], "relaxed_in": "r²SCAN", "starting_structure": "a calculated one from the Materials Project"}, "ground_state": {"method": "r²SCAN", "program": "our DFT code", "energy_above_hull_meV_per_atom": 0, "magnetic_order_without_4f_moments": "none"}, "notes_on_the_results": {"notes": ["The conductivity would be 9% higher without four-phonon scattering, and unchanged in the relaxation-time approximation.", "Our own correction for the longest sound waves, which phono3py's mesh samples poorly, gives 17% of the conductivity.", "The grains' walls are taken to scatter every phonon. The conductivity in grains includes 0.13 W/(m K) of tunnelling, which was calculated again with the walls' scattering added to the modes' widths.", "Tunnelling isn't calculated again for the mean values without four-phonon scattering and with one isotope of each element, but is held at 0.13 W/(m K).", "By the fitted force constants, the lowest optical mode at Γ is 49 cm⁻¹, with 53% of its kinetic energy on Au, 35% on Tm and 11% on Sb; and the lowest mode of the waves that double the cell, at N, is 37 cm⁻¹, moving the atoms mostly across the wavevector, with 46% of its kinetic energy on Au, 35% on Tm and 19% on Sb. Under 40 cm⁻¹ the fit can be off by tens of cm⁻¹, and can hide a weak instability. A mode can be low because its atoms are heavy, so these shares needn't show which atom is held most loosely.", "A separate calculation of its harmonic spectrum, by frozen waves, found no imaginary mode at its own wavevectors.", "The remaining notes are on the crystal's structure and ground state.", "Without spin–orbit coupling, a narrow gap in r²SCAN of a compound of Sb, Te, Hg or Tl can be too wide as well as too narrow."]}, "run_times": {"this_property": ["Drawing of randomly displaced supercells: 1 s on 4 vCPUs (AMD EPYC).", "Our DFT code, r²SCAN single point, 54 runs: from 16 s (60 atoms, 4 k-points) to 1.7 min (100 atoms, 9 k-points) on 16 vCPUs, summing to 33 min.", "Our DFT code, r²SCAN DFPT permittivity and Born charges with their ground state (20 atoms, 4×4×4 k-mesh, 8×8×8 k-mesh for the field's response in a reduced basis): 6.8 min on 16 vCPUs (AMD EPYC).", "phono3py and FourPhonon, phonon Boltzmann transport with three-phonon scattering and randomly sampled four-phonon processes, after a fit of force constants to given forces (20 atoms, 343 three-phonon q-points): 90 s on 16 vCPUs (AMD EPYC).", "Together these used 11 vCPU-hours."]}}